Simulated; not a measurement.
{"formula": "SrBi2Al2O7", "space_group": "R32", "property": "band gap under pressure", "method": {"name": "r²SCAN, from cells of slightly less and more volume with the shape and atoms relaxed, at 0 K", "program": "dft", "known_error": "In our tests of r²SCAN on nine mostly stiff crystals without moments, the gap's dE/d ln V was on average 1.0 eV from the measured one and its dE/dP 7 meV per GPa, though a soft crystal's error per GPa can be many times that."}, "notes": ["The slopes leave out spin–orbit coupling, which can change them.", "The remaining notes are on the crystal's structure and ground state.", "With spin–orbit coupling a gap in r²SCAN is usually too narrow, so it needn't be nearer the real one than the gap without."], "values": {"gap_slope_with_pressure_meV_per_GPa": -27.9, "gap_slope_with_log_volume_eV": 1.69, "least_direct_gap_slope_with_log_volume_eV": 1.69, "hydrostatic_bulk_modulus_GPa": 60.6}, "structure": {"cell": {"a": 5.433, "c": 23.368}, "sites": [["Sr", "3a", 0, 0, 0], ["Bi", "6c", 0, 0, 0.2178], ["Al", "6c", 0, 0, 0.4254], ["O", "3b", 0, 0, 0.5], ["O", "18f", 0.0094, 0.3777, 0.0681]], "relaxed_in": "r²SCAN", "starting_structure": "a calculated one from the Open Quantum Materials Database"}, "ground_state": {"method": "r²SCAN", "program": "dft", "energy_above_hull_meV_per_atom": 63, "band_gap_eV": 3.87, "band_gap_with_spin_orbit_eV": 3.72, "magnetic_order": "none"}, "notes_on_the_results": {"notes": ["With 2% less and more volume (steps of 0.02 in ln V), and the shape and atoms relaxed, the pressure changes by +1.26 and −1.16 GPa, which is a bulk modulus of 60.6 GPa. Each 1% of volume changes a by 0.27% and c by 0.46%.", "The r²SCAN gap changes by −36 meV when squeezed and by +32 meV when stretched, so dE/d ln V is 1.69 eV and dE/dP is −27.9 meV per GPa.", "The least direct gap changes by −36 meV when squeezed and by +32 meV when stretched, so its dE/d ln V is 1.69 eV and its dE/dP is −27.8 meV per GPa.", "The remaining notes are on the crystal's structure and ground state.", "Without spin–orbit coupling, a wide gap in r²SCAN of an oxide of Bi is typically within about 10% of the measured edge of absorption."]}, "run_times": {"this_property": ["r²SCAN relaxation in a fixed cell, 5 runs (12 atoms, 196 k-points): from 5 s (1 step) to 13 s (3 steps) on 16 vCPUs, summing to 41 s.", "r²SCAN single point with band energies, 3 runs (12 atoms, 49 k-points, bands at 31 k-points): 24 to 26 s each on 4 vCPUs (Intel Xeon), summing to 74 s.", "Together these used 16 vCPU-minutes."]}}